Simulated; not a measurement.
{"formula": "Ba2YAlTe5", "space_group": "Cmc2_1", "property": "relaxed structure and formation energy", "method": {"name": "r²SCAN+rVV10", "program": "dft", "known_error": "On compounds with a large volume per atom in our tests, it missed measured formation enthalpies by 0.06 eV per atom and volumes by 1.7% on average. Its competing phases and elements may have used any of our builds. Put on one zero, their energies agreed within 0.13 meV per atom in nine of ten, but about one magnetic run in fifty ended in another state."}, "notes": ["A learned potential took the relaxation's first steps, and DFT finished it. No distortion of lower symmetry was looked for, except any that an order of spins or orbitals brings, so the crystal may be unstable against one.", "The values with spin–orbit coupling rest on a further run, with no atom moved. All the others leave it out.", "The hull is built from a list of measured and predicted phases of these elements, in the same method. Most of those were relaxed by a learned potential and then loosely by DFT, which in a few left the potential's cell as it was.", "In our tests the cohesive energies of 22 transition metals missed by 0.4 eV per atom on average, and a compound carries its elements' errors in proportion.", "A label such as Ba1 counts that element's sites, in the structure's order.", "The formation energy is relative to bcc Ba, hcp Y (ferromagnetic in r²SCAN+rVV10, unlike the real metal; the moments lower that metal by about 40 meV per Y atom), fcc Al and trigonal Te.", "Our list of phases has no other structure of this formula, so none was compared.", "The gap in r²SCAN+rVV10 is typically 20 to 30% too narrow, by our tests.", "With spin–orbit coupling a gap in r²SCAN+rVV10 is usually too narrow, so it needn't be nearer the real one than the gap without."], "structure": {"cell": {"a": 4.471, "b": 20.104, "c": 14.213}, "sites": [["Ba", "4a", 0, 0.1215, 0], ["Ba", "4a", 0, 0.126, 0.3597], ["Y", "4a", 0, 0.2034, 0.6604], ["Al", "4a", 0, 0.4393, 0.2617], ["Te", "4a", 0, 0.0429, 0.6563], ["Te", "4a", 0, 0.2972, 0.0162], ["Te", "4a", 0, 0.3122, 0.3151], ["Te", "4a", 0, 0.3515, 0.6787], ["Te", "4a", 0, 0.5011, 0.4199]], "relaxed_in": "r²SCAN+rVV10", "before_relaxation": {"source": "a calculated one from the Alexandria database", "space_group": "Cmc2_1", "cell": {"a": 4.504, "b": 20.532, "c": 14.335}, "sites": [["Ba", "4a", 0, 0.1224, 0], ["Ba", "4a", 0, 0.1244, 0.3614], ["Y", "4a", 0, 0.2048, 0.66], ["Al", "4a", 0, 0.4365, 0.2586], ["Te", "4a", 0, 0.0469, 0.6526], ["Te", "4a", 0, 0.2963, 0.0159], ["Te", "4a", 0, 0.3117, 0.314], ["Te", "4a", 0, 0.3508, 0.6795], ["Te", "4a", 0, 0.4988, 0.4162]]}}, "values": {"formation_energy_eV_per_atom": -1.602, "energy_above_hull_meV_per_atom": 0, "cohesive_energy_eV_per_atom": 4.39, "band_gap_eV": 1.37, "gap_is_direct": false, "least_direct_gap_eV": 1.43, "density_g_per_cm3": 5.35, "volume_Å3_per_atom": 35.48, "magnetic_order": "none", "formation_energy_with_spin_orbit_eV_per_atom": -1.593, "band_gap_with_spin_orbit_eV": 1.13, "least_direct_gap_with_spin_orbit_eV": 1.2, "dimensions_of_bonding": 3, "is_polar": true, "nearest_neighbours_Å": {"Al–Te": 2.57, "Y–Te": 2.99, "Ba–Te": 3.43}, "neighbours": {"Ba1": "8 Te at 3.43 to 3.98 Å", "Ba2": "7 Te at 3.44 to 3.80 Å [2 more Te at 4.46 to 4.53 Å]", "Y": "6 Te at 2.99 to 3.23 Å [YTe₆ octahedron, angles 85 to 95°]", "Al": "4 Te (1 at 2.57, 1 at 2.67 and 2 at 2.71 Å) [AlTe₄ tetrahedron, angles 102 to 115°]", "Te1": "2 Al at 2.71 Å (111° apart), 1 Y at 3.23 Å and 1 Ba at 3.98 Å", "Te2": "2 Y at 3.03 Å (95° apart) and 3 Ba (2 at 3.51 and 1 at 3.54 Å)", "Te3": "1 Al at 2.67 Å, 2 Y at 3.15 Å and 3 Ba (2 at 3.70 and 1 at 3.80 Å)", "Te4": "1 Y at 2.99 Å and 4 Ba (2 at 3.43 and 2 at 3.44 Å)", "Te5": "1 Al at 2.57 Å and 4 Ba (2 at 3.47 and 2 at 3.52 Å)"}, "shortest_distances_of_other_pairs_Å": {"Y–Al": 3.91}, "lowest_mixture_of_other_formulas": [{"formula": "BaAl2Te4", "space_group": "P4/nbm", "share_of_atoms": 0.389, "formation_energy_eV_per_atom": -1.061, "structure_is_from": "the Materials Project"}, {"formula": "BaY2Te4", "space_group": "Pnma", "share_of_atoms": 0.389, "formation_energy_eV_per_atom": -1.85, "structure_is_from": "the Materials Project"}, {"formula": "BaTe", "space_group": "Fm-3m", "share_of_atoms": 0.222, "formation_energy_eV_per_atom": -2.114, "structure_is_from": "the Materials Project"}], "energy_above_that_mixture_meV_per_atom": 0}, "notes_on_the_results": {"notes": ["Through its 8 Te, Ba1 shares faces with 2 Ba, edges with 4 Ba, 3 Y and 2 Al, and corners with 4 Ba, 3 Y and 2 Al. Through its 7 Te, Ba2 shares faces with 2 Ba, edges with 4 Ba and 3 Y, and corners with 4 Ba, 2 Y and 3 Al. Through its 6 Te, Y shares edges with 6 Ba, 2 Y and 2 Al, and corners with 5 Ba. Through its 4 Te, Al shares edges with 2 Ba and 2 Y, and corners with 5 Ba and 2 Al (Al–Te–Al 111°).", "No moments survive from a start with parallel spins.", "The band gap is indirect, from Γ to the zone-boundary point k = (0, 1, 0). The least direct gap lies at Γ. Here k is in the reciprocal axes of the conventional cell."]}, "run_times": {"relaxation_and_ground_state": ["The learned potential PET-MAD, first guess at the structure, which DFT may not use (18 atoms): 12 s on 4 vCPUs (AMD EPYC).", "r²SCAN+rVV10 single point, 2 runs (18 atoms): 28 s (10 k-points) and 59 s (20 k-points, spin-polarised) on 4 vCPUs (AMD EPYC).", "r²SCAN+rVV10 relaxation, 2 runs (18 atoms): 31 s (81 k-points, 4 steps) and 38 s (20 k-points, 8 steps) on 16 vCPUs (AMD EPYC).", "r²SCAN+rVV10 single point with band energies, 2 runs (18 atoms, 20 k-points): 15 s (bands at 10 k-points) and 21 s (bands at 27 k-points) on 16 vCPUs (AMD EPYC).", "r²SCAN+rVV10+SOC single point with band energies, 2 runs (18 atoms, 10 k-points): 39 s (bands at 8 k-points) and 55 s (with a search for the band edges over many further k-points) on 16 vCPUs (AMD EPYC).", "Together these used 60 vCPU-minutes."]}}